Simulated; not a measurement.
{"formula": "KAgHfF6", "space_group": "P312", "property": "relaxed structure and formation energy", "method": {"name": "r²SCAN", "program": "dft", "known_error": "On oxides and halides in our tests, it missed measured formation enthalpies by 0.07 eV per atom and volumes by 1% on average. Its competing phases and elements may have used any of our builds. Put on one zero, their energies agreed within 0.13 meV per atom in nine of ten, but about one magnetic run in fifty ended in another state."}, "notes": ["A learned potential took the relaxation's first steps, and DFT finished it. No distortion of lower symmetry was looked for, except any that an order of spins or orbitals brings, so the crystal may be unstable against one.", "The values with spin–orbit coupling rest on a further run, with no atom moved. All the others leave it out.", "The hull is built from a list of measured and predicted phases of these elements, in the same method. Most of those were relaxed by a learned potential and then loosely by DFT, which in a few left the potential's cell as it was.", "In our tests the cohesive energies of 22 transition metals missed by 0.4 eV per atom on average, and a compound carries its elements' errors in proportion.", "The formation energy is relative to bcc K, fcc Ag, hcp Hf and F₂ molecules.", "Our list of phases has no other structure of this formula, so none was compared.", "r²SCAN puts Cu's and Ag's filled d levels too high, so such a compound's gap is typically 1 to 2 eV too narrow, and can close.", "With spin–orbit coupling a gap in r²SCAN is usually too narrow, so it needn't be nearer the real one than the gap without."], "structure": {"cell": {"a": 6.039, "c": 5.23}, "sites": [["K", "1a", 0, 0, 0], ["Ag", "1d", "1/3", "2/3", 0.5], ["Hf", "1f", "2/3", "1/3", 0.5], ["F", "6l", 0.3932, 0.0561, 0.715]], "relaxed_in": "r²SCAN", "before_relaxation": {"source": "a calculated one from the Alexandria database", "space_group": "P312", "cell": {"a": 6.13, "c": 5.289}, "sites": [["K", "1a", 0, 0, 0], ["Ag", "1d", "1/3", "2/3", 0.5], ["Hf", "1f", "2/3", "1/3", 0.5], ["F", "6l", 0.3961, 0.0594, 0.7139]]}}, "values": {"formation_energy_eV_per_atom": -3.213, "energy_above_hull_meV_per_atom": 50, "cohesive_energy_eV_per_atom": 4.92, "band_gap_eV": 3.82, "gap_is_direct": false, "least_direct_gap_eV": 3.84, "density_g_per_cm3": 4.42, "volume_Å3_per_atom": 18.35, "magnetic_order": "none", "formation_energy_with_spin_orbit_eV_per_atom": -3.21, "band_gap_with_spin_orbit_eV": 3.71, "least_direct_gap_with_spin_orbit_eV": 3.74, "dimensions_of_bonding": 3, "is_polar": false, "nearest_neighbours_Å": {"Hf–F": 2.01, "Ag–F": 2.46, "K–F": 2.68}, "neighbours": {"K": "6 F at 2.68 Å [KF₆ octahedron, angles 80 to 98°]", "Ag": "6 F at 2.46 Å", "Hf": "6 F at 2.01 Å [HfF₆ octahedron]", "F": "1 Hf at 2.01 Å, 1 Ag at 2.46 Å and 1 K at 2.68 Å"}, "shortest_distances_of_other_pairs_Å": {"Ag–Hf": 3.49}, "lowest_mixture_of_other_formulas": [{"formula": "Ag2HfF6", "space_group": "C2/c", "share_of_atoms": 0.5, "formation_energy_eV_per_atom": -2.814, "structure_is_by_analogy": true}, {"formula": "K2HfF6", "space_group": "C2/c", "share_of_atoms": 0.5, "formation_energy_eV_per_atom": -3.712, "structure_is_from": "the Materials Project"}], "energy_above_that_mixture_meV_per_atom": 50}, "notes_on_the_results": {"notes": ["Through its 6 F, Ag shares edges with 3 Hf. Through its 6 F, Hf shares edges with 3 Ag. That count leaves out K.", "No moments survive from a start with parallel spins.", "The band gap is indirect, from A to Γ. The least direct gap lies at Γ."]}, "run_times": {"relaxation_and_ground_state": ["The learned potential PET-MAD, first guess at the structure, which DFT may not use (9 atoms): 11 s on 4 vCPUs (Intel Xeon).", "r²SCAN single point, 3 runs (9 atoms): from 6 s (4×4×4 k-mesh) to 19 s (80 k-points, spin-polarised) on 4 vCPUs, summing to 35 s.", "r²SCAN relaxation (9 atoms, 80 k-points, 5 steps): 12 s on 4 vCPUs (AMD EPYC).", "r²SCAN single point with band energies, 2 runs (9 atoms, 80 k-points): 13 s (bands at 6 k-points) and 14 s (bands at 67 k-points) on 4 vCPUs.", "r²SCAN+SOC single point with band energies (9 atoms, 4×4×4 k-mesh, bands at 9 k-points): 16 s on 4 vCPUs (AMD EPYC).", "r²SCAN+SOC single point with band energies (9 atoms, 4×4×4 k-mesh, with a search for the band edges over many further k-points): 9 s on 16 vCPUs (AMD EPYC).", "Together these used 9.1 vCPU-minutes."]}}